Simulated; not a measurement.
{"film": "amorphous In–Ga–Zn oxide (In:Ga:Zn = 5:1:6)", "defect": "one added H", "method": "Plane-wave PAW DFT in VASP 6.6.1, with the potentials In_d, Ga_d_GW, Zn, O and H, at 450 eV, in a periodic amorphous cell of about 72 metal atoms, made self-consistent at the one k-point (¼, ¼, ¼). Each run begins with a rough one in PBEsol, which in a charged cell gives a BRMIX warning, as it starts from neutral atoms. Every run is a single point at a structure that r²SCAN relaxed in our DFT code, in a cell that a learned potential had quenched. A defect's structure is a minimum from a search about one site. It needn't be the lowest there, nor its charge the stable one. The cell has one defect for about 100 O, and a uniform background cancels any charge. Its O are matched to the perfect film's by the least movement, which also names any vacant site, and a distance from the defect is from the nearest of that site and its H. The O K edge is the absorption of X-rays by one O's 1s electron, in the dipole approximation, as the mean of three polarisations. The cell is made self-consistent, without spin, with a whole 1s electron or half of one taken from that O and from the cell, in the meta-GGA r²SCAN or LAK. With that density held, the empty levels are found at four special k-points. A line's energy is its level, plus the cost in total energy of the whole hole in the same functional, plus one constant for each method, which puts crystalline ZnO's highest peak at 537.6 eV, the median of seven published spectra, which span 1.1 eV. Lines are Gaussians, 1 eV wide at half height, and there are no vibrations or excitations of a second electron. Everything is for 528 to 548 eV. The edge is where the cross-section first reaches 0.25 Mb, the mean energy is weighted by it, and a peak is a maximum that stands out by 3% of the highest. An initial-state shift is the depth of r²SCAN's 1s level with no hole, less the mean in the perfect cell. For that, the levels of the half of the atoms that lie furthest from the defect are aligned with the perfect cell's. The O is the hydroxyl's, or at a vacancy the one within 4 Å whose level the vacancy changes most, up or down. It's compared with the O at the same site of the perfect film. A film's spectrum would be the mean over all its O. The initial-state shifts aren't corrected for the charged defect's periodic images or background. In, Ga and Zn count as bonded to O within 2.65, 2.35 and 2.5 Å, and to H within 2.45, 2.2 and 2.25, and H to O within 1.3.", "film's_making": "The film is modelled by 7 cubic, periodic and stoichiometric cells of 162 atoms, with no surface and no hydrogen of their own. A learned potential cooled each from a melt, at 10 K/ps from 1,900 to 700 K, at no pressure. 1 more of this film's cells was dropped for beginning to crystallise. r²SCAN relaxed the cells to zero pressure, though a cube keeps a shear stress of about 1 GPa, and aged them: it put a vacancy (neutral, and +2) or a proton at each O, or a hydride beside each metal atom, relaxed, undid that and relaxed again, and kept any form that was over 0.04 eV lower with no O–O or metal–metal bond. A wider search can still find lower ones. A sputtered or ALD film isn't made so, and its structure may differ.", "known_errors": "At three sites in r²SCAN with a whole hole, a 3×3×3 mesh in place of the four k-points changed the cross-section by 1% on average, and moved the edge and peaks by at most 0.1 eV, though a faint peak can come or go. No larger cell was tried, and no second code has repeated a spectrum.", "lab_check": "Six measured peaks of crystalline β-Ga₂O₃, In₂O₃ and Mg(OH)₂ were compared with our nearest ones. On the scale that we had fixed beforehand, from the highest peaks of ZnO and MgO, r²SCAN's with a whole hole were 1.0 eV off on average, or 30% of the peaks' spacing, which misses our bar of 15%. That matched different peaks of MgO, so after seeing the spectra we set the scale here on ZnO alone. On it the miss is 0.5 eV (15%) with a whole hole in either functional, which is no fresh test. Half a hole does as well on the oxides, but gives no separate first peak in the hydroxide. The heights weren't checked, and we found no measured spectrum of a film like these or of a defect.", "series": "O K edges: added H atoms in amorphous In–Ga–Zn oxide (In:Ga:Zn = 5:1:6)", "cell": {"name": "cell 3, site 73", "atoms_with_no_defect": "In30 Ga6 Zn36 O90", "side_Å": 12.78, "film's_density_g/cm³": 6.14}, "charge": "+1", "hydrogen_is": "a hydroxyl", "atoms_within_4_Å_of_the_defect_or_described_below,_by_their_numbers_in_this_cell,_xyz_in_Å": "H 162: 0.00 0.00 0.00; O 155: -0.30 -0.17 -0.95; O 73: 0.40 0.39 1.49; Zn 52: -1.75 -1.57 -0.81; In 22: -0.95 1.79 -1.47; Ga 33: 2.09 -0.33 1.46; O 150: -2.00 -1.33 1.15; Zn 57: -0.41 -1.42 2.26; O 95: 1.31 -2.04 1.51; Zn 60: 0.39 2.30 1.82; O 105: 1.14 1.78 -2.12; Zn 55: 0.77 -2.94 -0.23; In 13: 1.56 -0.27 -2.66; O 112: -0.18 3.20 -0.03; O 158: 1.83 -2.27 -1.76; O 102: 3.45 -0.13 0.20; O 80: -1.07 -3.38 -0.51; O 100: -3.57 0.30 -0.59; In 26: -3.29 0.21 1.68; O 118: -2.32 -1.52 -2.69; In 3: 1.81 3.47 -0.79", "about_this_form": ["The film doesn't go back once this defect is undone, so its changes include a lasting rearrangement."], "O": "atom 155", "is": "a hydroxyl's O", "neighbours_(and_how_many_O_each_metal_has)": "Zn at 2.02 Å (4 O), In at 2.13 Å (5 O), In at 2.52 Å (6 O); H at 1.014 Å", "from_the_defect_Å": 1.01, "in_the_perfect_film": "Zn at 1.93 Å (4 O), In at 2.08 Å (5 O), In at 2.19 Å (6 O)", "moved_from_there_Å": 0.24, "initial-state_shift_in_r²SCAN_eV": 0.68, "of_which_the_change_from_the_perfect_film_eV": 1.07, "absorption_in_the_perfect_film": {"cross-section_in_Mb_at_every_0.5_eV_from_528_eV": {"r²SCAN, whole hole": "0.00 0.00 0.00 0.02 0.08 0.19 0.38 0.58 0.68 0.64 0.61 0.60 0.62 0.58 0.57 0.62 0.67 0.73 0.79 0.79 0.73 0.68 0.61 0.53 0.49 0.43 0.40 0.39 0.38 0.37 0.37 0.36 0.35 0.33 0.34 0.36 0.39 0.43 0.46 0.45 0.42", "r²SCAN, half a hole": "0.00 0.00 0.01 0.05 0.12 0.24 0.42 0.63 0.75 0.77 0.72 0.67 0.65 0.63 0.64 0.68 0.74 0.82 0.91 0.92 0.90 0.85 0.75 0.72 0.65 0.54 0.49 0.47 0.46 0.45 0.44 0.44 0.41 0.39 0.39 0.41 0.44 0.48 0.50 0.48 0.45", "LAK, whole hole": "0.00 0.00 0.00 0.03 0.10 0.22 0.41 0.57 0.63 0.60 0.58 0.60 0.62 0.59 0.59 0.61 0.65 0.70 0.76 0.76 0.71 0.65 0.59 0.50 0.46 0.42 0.39 0.38 0.37 0.36 0.36 0.35 0.34 0.33 0.34 0.36 0.39 0.43 0.45 0.44 0.42"}, "peaks_in_eV_(and_Mb)": {"r²SCAN, whole hole": "532.0 (0.68), 533.9 (0.62), 537.2 (0.80), 547.1 (0.46)", "r²SCAN, half a hole": "532.3 (0.77), 537.4 (0.93), 547.0 (0.50)", "LAK, whole hole": "531.9 (0.63), 534.0 (0.62), 537.2 (0.77), 547.0 (0.45)"}, "edge_eV": {"r²SCAN, whole hole": 530.69, "r²SCAN, half a hole": 530.52, "LAK, whole hole": 530.59}, "mean_energy_eV": {"r²SCAN, whole hole": 538.37, "r²SCAN, half a hole": 538.38, "LAK, whole hole": 538.35}}, "absorption_with_the_defect": {"cross-section_in_Mb_at_every_0.5_eV_from_528_eV": {"r²SCAN, whole hole": "0.00 0.00 0.00 0.00 0.00 0.00 0.01 0.03 0.10 0.22 0.41 0.57 0.56 0.52 0.51 0.54 0.60 0.60 0.58 0.65 0.90 1.30 1.49 1.39 1.19 0.97 0.75 0.63 0.54 0.49 0.50 0.46 0.39 0.35 0.36 0.35 0.30 0.28 0.30 0.34 0.37", "r²SCAN, half a hole": "0.00 0.00 0.00 0.00 0.00 0.00 0.02 0.06 0.13 0.25 0.44 0.59 0.62 0.57 0.51 0.54 0.58 0.55 0.53 0.56 0.65 0.77 0.91 1.12 1.32 1.37 1.31 1.15 0.92 0.85 0.83 0.69 0.55 0.52 0.52 0.44 0.37 0.34 0.38 0.41 0.43", "LAK, whole hole": "0.00 0.00 0.00 0.00 0.00 0.00 0.01 0.03 0.10 0.21 0.40 0.55 0.55 0.51 0.50 0.53 0.60 0.61 0.58 0.64 0.88 1.27 1.46 1.35 1.17 0.97 0.75 0.61 0.54 0.48 0.48 0.46 0.40 0.35 0.34 0.35 0.32 0.29 0.30 0.33 0.36"}, "peaks_in_eV_(and_Mb)": {"r²SCAN, whole hole": "533.7 (0.58), 539.0 (1.49)", "r²SCAN, half a hole": "533.8 (0.63), 536.0 (0.58), 540.4 (1.37)", "LAK, whole hole": "533.7 (0.57), 539.0 (1.46)"}, "edge_eV": {"r²SCAN, whole hole": 532.6, "r²SCAN, half a hole": 532.51, "LAK, whole hole": 532.62}, "mean_energy_eV": {"r²SCAN, whole hole": 539.49, "r²SCAN, half a hole": 540.03, "LAK, whole hole": 539.5}}, "change_from_the_perfect_film_eV": {"edge": {"r²SCAN, whole hole": 1.91, "r²SCAN, half a hole": 1.99, "LAK, whole hole": 2.04}, "mean energy": {"r²SCAN, whole hole": 1.12, "r²SCAN, half a hole": 1.65, "LAK, whole hole": 1.15}}, "run_times": ["r²SCAN ground state, with core levels and field gradients, in VASP, 2 runs (162 to 163 atoms): 588 to 630 s each on 16 vCPUs (AMD EPYC, Intel Xeon).", "r²SCAN single point with a core hole, and its absorption at that density, in VASP, 2 runs (162 to 163 atoms): 1,328 to 1,367 s each on 16 vCPUs (AMD EPYC).", "r²SCAN single point with half a core hole, and its absorption at that density, in VASP, 2 runs (162 to 163 atoms): 1,882 to 2,148 s each on 16 vCPUs (AMD EPYC).", "LAK single point with a core hole, and its absorption at that density, in VASP, 2 runs (162 to 163 atoms): 2,009 to 2,078 s each on 16 vCPUs (AMD EPYC).", "LAK ground state, with core levels and field gradients, in VASP, 2 runs (162 to 163 atoms): 673 to 770 s each on 16 vCPUs (AMD EPYC)."]}